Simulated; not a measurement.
{"formula": "KAg(SO4)2", "space_group": "P-1", "property": "band gap", "method": {"name": "HSE06, without phonons or spin–orbit coupling, but for the values that name the coupling", "program": "dft", "known_error": "In our one test on a compound with trivalent Cu, Ag or Au, the mixed-valent AgO, HSE06's gap was a few tenths of an eV narrower than the measured one, though it often overstates other metals' gaps between d levels."}, "notes": ["HSE06's band edges were sought on its k-mesh, at points where the ground state's bands lie at or near their edges, and where its own levels pointed to a narrower gap. So a place that symmetry doesn't fix is usually taken from those bands, and is only rough.", "Coordinates of k are in the reciprocal axes of the conventional cell."], "structure": {"cell": {"a": 4.413, "b": 4.926, "c": 8.602, "alpha": 76.87, "beta": 85.49, "gamma": 69.19}, "sites": [["K", "1a", 0, 0, 0], ["Ag", "1b", 0, 0, 0.5], ["S", "2i", 0.4132, 0.3587, 0.2717], ["O", "2i", 0.2138, 0.3062, 0.4192], ["O", "2i", 0.2548, 0.8878, 0.7046], ["O", "2i", 0.2864, 0.3323, 0.1277], ["O", "2i", 0.4357, 0.6467, 0.2673]], "relaxed_in": "r²SCAN", "starting_structure": "a calculated one from the Open Quantum Materials Database"}, "values": {"band_gap_eV": 2.07, "gap_type": "indirect", "valence_top_at": "zone-boundary point k = (0.5, 0.5, 0.5)", "conduction_bottom_at": "near k = (0.15, 0.15, −0.06)", "least_direct_gap_eV": 2.17, "least_direct_gap_at": "near k = (0.17, 0.37, 0.17)", "band_gap_with_spin_orbit_eV": 2.08}, "ground_state": {"method": "r²SCAN", "program": "dft", "energy_above_hull_meV_per_atom": 23, "band_gap_eV": 1.15, "magnetic_order": "none"}, "notes_on_the_results": {"notes": ["The gap with spin–orbit coupling is HSE06's, plus the 0.01 eV that the coupling adds to the gap in r²SCAN on this structure.", "In hindsight, the test on AgO probably shows no error of HSE06's."]}, "run_times": {"this_property": ["HSE06 single point with band energies (12 atoms, 90 k-points, bands at 8 k-points): 30 s on 16 vCPUs (Intel Xeon).", "r²SCAN+SOC single point with band energies (12 atoms, 75 k-points, with a search for the band edges over many further k-points): 9 s on 16 vCPUs (AMD EPYC).", "Together these used 10 vCPU-minutes.", "Of these, the runs added for a study of the band edges with spin–orbit coupling (methods run: r²SCAN+SOC) used 2.4 vCPU-minutes.", "A calculation may also rest on runs that weren't added for it."]}}